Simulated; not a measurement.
{"conductor": "Os2Al3 (Os2Al3 type)", "space_group": "I4/mmm (139)", "shape": "a free-standing (101) film with both faces ending in Al that, as cut, lies 0.59 Å above the next layer, of Al", "atoms_in_the_bare_cut's_repeat": "Al4Os2", "nominal_thickness_nm_at_r²SCAN's_lattice": 0.36, "series": ["The (101) films of Os2Al3 (Os2Al3 type) with both faces ending in Al that, as cut, lies 0.59 Å above the next layer, of Al"], "about": "The ballistic conductance counts the channels that are open along the current, with the atoms at rest. It's the most that this perfect periodic structure could pass, with ideal contacts, and isn't a resistivity: a real line conducts far less once it's longer than a mean free path, and roughness can scatter its surface's states most.", "method": "Plane-wave PAW DFT in VASP, in r²SCAN, PBEsol, RPBE and PBEsol+SOC, at 450 eV, with the datasets Al and Os, about 15 Å of vacuum and no dipole correction. The structure is r²SCAN's, and in PBEsol and RPBE it's scaled evenly to that method's own bulk volume, without being relaxed again. PBEsol+SOC adds spin–orbit coupling to PBEsol's converged potential, without further self-consistency. The self-consistent run, which gives the work function, has a Gaussian smearing of 0.06 eV, and k-points that span 60 Å or more. In its fixed potential we took the bands and their slopes at 330 k-points in r²SCAN, on a mesh that is 2 times as fine near the Fermi level. Our own script then continued each level linearly across its cell of that mesh, found the chemical potential at 300 K, and averaged the number of open channels over the electrons' energies. The bulk's values are calculated likewise, along the same direction. The nominal thickness is that of a layer that holds the conductor's atoms at the bulk's mean volume for an atom. The excess energy is at 0 K, over as much of the bulk crystal as its atoms make, with the rest as Al metal. That is a lower bound, as the conductor may form a richer compound before it can stand beside that element. 1 fΩ m² is 10⁻¹⁵ Ω m², and one quantum is 77.5 µS.", "structure_found_by": "It's a flat cut through the crystal. It keeps r²SCAN's bulk lattice along its plane, in the shortest repeat. PBEsol relaxed all its atoms, both as cut and from a shaken start with no symmetry. The shaken one ended no lower, to within 4 meV, so r²SCAN then relaxed the other. Longer repeats and other packings weren't searched, so it needn't be the lowest form, and a real film might reconstruct or break up. r²SCAN's relaxation has 0.1 eV of smearing, and k-points that span 40 Å or more. With those it also tried a start with parallel moments and one with mixed signs. No moment of 0.1 μB stayed that lowers the cell by 3 meV, so the final runs start with no spin.", "tests": "Our sums gave free electrons' exact conductance within 1% in one, two and three dimensions, but they can miscount at a node or a small gap, usually upwards, unless the mesh there is very fine. Several metals' bulk conductances are within about 1% of those that a second code, our DFT code, gave by another method, and CoSi's and CuAl2's within 3%. A finer mesh moved most tested bulks' by at most about 1%. In seven films, of Cu, Ru, Mo, NiAl, MoP, CoSi and NbAs, a cutoff of 600 eV, 5 Å more vacuum, denser k-points or a finer mesh for the bands moved r²SCAN's conductance by at most 1.1%, its excess energy by 0.4% and its work function by 0.03 eV (0.7%). ", "lab_check": "The conductance hasn't been checked against measurements. The work functions missed our check, on 24 clean faces of ten elements, in films of 1.5 nm or more, against Derry, Kern and Worth's recommended values (as arXiv:1902.07811 quotes them). On average r²SCAN's were 0.28 eV (5.9%) off, PBEsol's 0.20 eV (4.2%) and RPBE's 0.41 eV (8.7%), mostly too low, where our mark was 5%. Their changes between faces were 38 to 43% off, against a mark of 35%, though about 89% had the right sign.", "results": {"r²SCAN": {"ballistic_conductance_along": {"[010]": {"in_quanta_of_2e2_over_h_per_nm_of_width": 2.72, "per_area_of_the_cross_section_per_fOhm_m2": 0.579, "the_bulk's_per_fOhm_m2": 0.534, "over_the_bulk's": 1.08, "quanta_with_the_chemical_potential_shifted_by_eV": {"-0.2": 1.72, "-0.1": 2.62, "+0.1": 2.28, "+0.2": 1.52}, "conductivity_over_the_bulk's_if_all_states_had_one_lifetime": 0.593}, "[1-1-1]": {"in_quanta_of_2e2_over_h_per_nm_of_width": 1.27, "per_area_of_the_cross_section_per_fOhm_m2": 0.269, "the_bulk's_per_fOhm_m2": 0.3, "over_the_bulk's": 0.898, "quanta_with_the_chemical_potential_shifted_by_eV": {"-0.2": 0.893, "-0.1": 1.09, "+0.1": 1.36, "+0.2": 0.989}, "conductivity_over_the_bulk's_if_all_states_had_one_lifetime": 0.501}}, "density_of_states_at_the_chemical_potential_per_eV_and_atom_of_the_conductor": 0.425, "the_bulk's_density_of_states": 0.296, "work_function_eV": 3.65, "excess_energy_eV_per_atom": 0.805, "excess_energy_per_nominal_surface_J_m2": 1.72}, "PBEsol": {"lengths_scaled_by": 0.9995, "ballistic_conductance_along": {"[010]": {"in_quanta_of_2e2_over_h_per_nm_of_width": 2.71, "per_area_of_the_cross_section_per_fOhm_m2": 0.578, "the_bulk's_per_fOhm_m2": 0.558, "over_the_bulk's": 1.04, "quanta_with_the_chemical_potential_shifted_by_eV": {"-0.2": 1.77, "-0.1": 2.52, "+0.1": 2.25, "+0.2": 1.51}, "conductivity_over_the_bulk's_if_all_states_had_one_lifetime": 0.566}, "[1-1-1]": {"in_quanta_of_2e2_over_h_per_nm_of_width": 1.31, "per_area_of_the_cross_section_per_fOhm_m2": 0.279, "the_bulk's_per_fOhm_m2": 0.31, "over_the_bulk's": 0.9, "quanta_with_the_chemical_potential_shifted_by_eV": {"-0.2": 1.06, "-0.1": 1.09, "+0.1": 1.42, "+0.2": 1.06}, "conductivity_over_the_bulk's_if_all_states_had_one_lifetime": 0.517}}, "density_of_states_at_the_chemical_potential_per_eV_and_atom_of_the_conductor": 0.461, "the_bulk's_density_of_states": 0.339, "work_function_eV": 3.67, "excess_energy_eV_per_atom": 0.826, "excess_energy_per_nominal_surface_J_m2": 1.76}, "RPBE": {"lengths_scaled_by": 1.0121, "ballistic_conductance_along": {"[010]": {"in_quanta_of_2e2_over_h_per_nm_of_width": 2.68, "per_area_of_the_cross_section_per_fOhm_m2": 0.563, "the_bulk's_per_fOhm_m2": 0.537, "over_the_bulk's": 1.05, "quanta_with_the_chemical_potential_shifted_by_eV": {"-0.2": 1.69, "-0.1": 2.52, "+0.1": 2.2, "+0.2": 1.48}, "conductivity_over_the_bulk's_if_all_states_had_one_lifetime": 0.592}, "[1-1-1]": {"in_quanta_of_2e2_over_h_per_nm_of_width": 1.29, "per_area_of_the_cross_section_per_fOhm_m2": 0.272, "the_bulk's_per_fOhm_m2": 0.299, "over_the_bulk's": 0.907, "quanta_with_the_chemical_potential_shifted_by_eV": {"-0.2": 0.968, "-0.1": 1.08, "+0.1": 1.4, "+0.2": 1.07}, "conductivity_over_the_bulk's_if_all_states_had_one_lifetime": 0.532}}, "density_of_states_at_the_chemical_potential_per_eV_and_atom_of_the_conductor": 0.47, "the_bulk's_density_of_states": 0.349, "work_function_eV": 3.55, "excess_energy_eV_per_atom": 0.7, "excess_energy_per_nominal_surface_J_m2": 1.46}, "PBEsol+SOC": {"lengths_scaled_by": 0.9995, "ballistic_conductance_along": {"[010]": {"in_quanta_of_2e2_over_h_per_nm_of_width": 2.67, "per_area_of_the_cross_section_per_fOhm_m2": 0.568, "the_bulk's_per_fOhm_m2": 0.565, "over_the_bulk's": 1.0, "quanta_with_the_chemical_potential_shifted_by_eV": {"-0.2": 1.89, "-0.1": 2.37, "+0.1": 2.05, "+0.2": 1.45}, "conductivity_over_the_bulk's_if_all_states_had_one_lifetime": 0.651}, "[1-1-1]": {"in_quanta_of_2e2_over_h_per_nm_of_width": 1.3, "per_area_of_the_cross_section_per_fOhm_m2": 0.277, "the_bulk's_per_fOhm_m2": 0.288, "over_the_bulk's": 0.961, "quanta_with_the_chemical_potential_shifted_by_eV": {"-0.2": 1.09, "-0.1": 1.05, "+0.1": 1.31, "+0.2": 0.977}, "conductivity_over_the_bulk's_if_all_states_had_one_lifetime": 0.587}}, "density_of_states_at_the_chemical_potential_per_eV_and_atom_of_the_conductor": 0.531, "the_bulk's_density_of_states": 0.395}}, "agreement_on_the_conductance_per_area": {"[010]": {"range_across_methods_as_percent_of_their_mean": 3, "it_is": "within 3% of the bulk's in at least one method"}, "[1-1-1]": {"range_across_methods_as_percent_of_their_mean": 3, "it_is": "below the bulk's in every method"}}, "inside_the_film": {"about": "In r²SCAN. The shares of the conductance along [010] weigh each state by its projections on the atoms' spheres, which favour d orbitals.", "layers": 6, "spacings_of_the_top_layers_in_the_bulk_and_here_A": [[0.594, 0.282], [0.598, 1.184], [0.648, -0.422]], "percent_of_the_conductance_by_layer_from_the_top": [["Al", 3.1], ["Al", 3.8], ["Os", 43.2], ["Os", 43.2], ["Al", 3.8], ["Al", 3.1]]}, "structure_in_r²SCAN": {"repeat_A": [[3.1062, 0.0, 0.0], [1.5531, 7.2484, 0.0]], "currents'_directions": {"[010]": [1.0, 0.0, 0.0], "[1-1-1]": [0.21, 0.978, 0.0]}, "atoms_A": [["Al", 3.106, 0.145, 7.745], ["Al", 3.106, 3.69, 8.027], ["Os", 3.106, 6.033, 9.211], ["Os", 1.553, 1.881, 8.789], ["Al", 1.553, 4.224, 9.973], ["Al", 0.0, 0.521, 10.255]]}, "run_times": ["r²SCAN relaxation of a bulk crystal, in VASP, 4 runs (1 to 5 atoms): 12 to 587 s each on 16 vCPUs (AMD EPYC, Intel Xeon).", "r²SCAN bands of a bulk crystal, in VASP (5 atoms): 2,963 s on 32 vCPUs (AMD EPYC).", "PBEsol relaxation of a bulk crystal, in VASP, 4 runs (1 to 5 atoms): 6 to 147 s each on 16 vCPUs (AMD EPYC).", "PBEsol bands of a bulk crystal, in VASP (5 atoms): 611 s on 32 vCPUs (AMD EPYC).", "RPBE relaxation of a bulk crystal, in VASP, 4 runs (1 to 5 atoms): 6 to 230 s each on 16 vCPUs (AMD EPYC).", "RPBE bands of a bulk crystal, in VASP (5 atoms): 566 s on 32 vCPUs (AMD EPYC).", "PBEsol bands with spin–orbit coupling of a bulk crystal, in VASP (5 atoms): 3,142 s on 32 vCPUs (Intel Xeon).", "PBEsol relaxation of a film, in VASP, 2 runs (6 atoms): 458 to 484 s each on 16 vCPUs (AMD EPYC, Intel Xeon).", "r²SCAN relaxation of a film, in VASP (6 atoms): 195 s on 16 vCPUs (AMD EPYC).", "r²SCAN single point of a film, in VASP, 2 runs (6 atoms): 286 to 448 s each on 16 vCPUs (AMD EPYC, Intel Xeon).", "r²SCAN bands of a film, in VASP (6 atoms): 1,274 s on 16 vCPUs (Intel Xeon).", "r²SCAN single point of a bulk crystal, in VASP, 2 runs (1 to 5 atoms): 20 to 1,737 s each on 16 vCPUs (AMD EPYC, Intel Xeon).", "PBEsol bands of a film, in VASP (6 atoms): 656 s on 16 vCPUs (Intel Xeon).", "PBEsol single point of a bulk crystal, in VASP, 2 runs (1 to 5 atoms): 5 to 833 s each on 16 vCPUs (AMD EPYC).", "RPBE bands of a film, in VASP (6 atoms): 633 s on 16 vCPUs (Intel Xeon).", "RPBE single point of a bulk crystal, in VASP, 2 runs (1 to 5 atoms): 37 to 1,026 s each on 16 vCPUs (AMD EPYC).", "PBEsol bands with spin–orbit coupling of a film, in VASP (6 atoms): 2,086 s on 16 vCPUs (AMD EPYC)."]}